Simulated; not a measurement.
{"formula": "Ge3As2Te6", "space_group": "R-3m", "property": "Seebeck coefficient against doping and temperature", "of": {"carriers": "electrons"}, "method": {"name": "Boltzmann equation at a constant relaxation time, on HSE06's bands with spin–orbit coupling, as our own script fitted them to its levels and r²SCAN's", "program": "The DFT code and BoltzTraP2 26.3.1", "known_error": "In our tests on five undoped semimetals at 300 K, it had the wrong sign in two, and missed the measured coefficients by 8 to 79 μV/K, while it gave another, Fe₂VAl, a false gap of about 1 eV. In later tests with the DFT code on ScAs and WSi₂, whose bands overlap by over 1 eV, it had the right signs, and missed their small coefficients by up to 7 μV/K. In our tests on 16 doped crystals with gaps under 1 eV in r²SCAN, it missed 66 measured coefficients by 20 μV/K in the median, and nine in ten by under 70."}, "notes": ["BoltzTraP2 interpolated the bands from 460 k-points that symmetry leaves distinct, and misses further points near the edges by about 15 meV.", "The undoped values hang on the gap, and the coefficient above all on the assumption that electrons and holes have the same relaxation time. At 300 K they hold only for a perfect crystal, since a real one's defects can outnumber so few carriers.", "Each mass is that of one parabolic band with as many electrons and the same conductivity or Seebeck coefficient. Those are of the electrons alone, and count the undoped crystal's own among them.", "The values without an axis are for grains of all orientations side by side.", "While one sign of carrier conducts, the coefficient depends on how the relaxation time changes with energy, and not on its length. The second set of values has scattering in proportion to the density of states, which in doped crystals missed measurements by more, nearly always falling short, and sometimes had the wrong sign.", "Doping only moves the Fermi level in the static crystal's bands, which is crude at 10²¹ per cm³. Phonon drag and polarons are left out, and whether the crystal can be so doped or so heated isn't calculated.", "The remaining notes are on the crystal's structure and ground state.", "The ground state's two gaps alone don't show whether spin–orbit coupling has inverted the bands.", "With spin–orbit coupling a gap in r²SCAN+rVV10 is usually too narrow, unless the bands are inverted, so it needn't be nearer the real one than the gap without."], "caution": "Some of these results are doubtful; see the notes after them.", "structure": {"cell": {"a": 4.131, "c": 60.533}, "sites": [["Ge", "3a", 0, 0, 0], ["Ge", "6c", 0, 0, 0.2755], ["As", "6c", 0, 0, 0.4498], ["Te", "6c", 0, 0, 0.0859], ["Te", "6c", 0, 0, 0.1916], ["Te", "6c", 0, 0, 0.362]], "relaxed_in": "r²SCAN+rVV10", "starting_structure": "a calculated one from the Materials Project"}, "values": {"seebeck_coefficient_microvolt_per_K": null}, "ground_state": {"method": "r²SCAN+rVV10", "program": "dft", "energy_above_hull_meV_per_atom": 33, "magnetic_order": "none"}, "notes_on_the_results": {"notes": ["The interpolation misses further points near the edges by about 15 meV, which is more than our check allows. So the figures are only a guide, and aren't counted as this crystal's values.", "The bands are r²SCAN's, corrected by a fit to HSE06's own levels at 46 k-points. Near the edges the fit misses a point that is left out of it by about 15 meV, on average.", "The bands have a gap of 0.37 eV, against a gap of 0.08 eV in r²SCAN with spin–orbit coupling. HSE06 was made self-consistent on a thin k-mesh, which can widen a narrow gap by about 0.05 eV.", "Within 0.3 eV of their bottom, the conduction bands have minima at a point near k = (0.04, 0, 0.56) (one valley), at Γ (one valley, 0.15 eV higher), at a point near k = (0.46, 0.07, 0.5) (6 valleys, 0.19 eV higher), at the zone-boundary point k = (0.5, 0, 0.5) (3 valleys, 0.21 eV higher) and further off at other points. Here k is in the reciprocal axes of the conventional cell. Near the conduction band's bottom the fit misses one of HSE06's own levels by 28 meV, so a valley there may be only the fit's, and the electrons' masses and coefficients may be well off. Valleys with a barrier of under 15 meV between them count as one.", "The undoped crystal's own electrons and holes change the coefficient by 10 μV/K or more up to 10¹⁹ per cm³ at 600 K and up to 10²⁰ at 900 K, and the second set's often at heavier doping and lower temperature too. Those values, of which some even have their sign reversed, hang on the gap, and on giving electrons and holes the same relaxation time.", "The highest power factor is sought among the dopings of 10¹⁷ to 10²¹ per cm³ that give the coefficient the carriers' own sign, and leave the Fermi level within 0.5 eV of the gap. At 300, 600 and 900 K it is still rising at one of those limits. At 300 K its coefficient is under 100 μV/K in size, so the carriers' own conduction of heat would leave a poor thermoelectric.", "The remaining notes are on the crystal's structure and ground state.", "In r²SCAN+rVV10, a gap as narrow as this crystal's is often half the real one, or less."]}, "run_times": {"this_property": ["r²SCAN single point, 2 runs (11 atoms): 6 s (49 k-points) and 14 s (169 k-points) on 4 vCPUs (AMD EPYC).", "r²SCAN single point with band energies, 4 runs (11 atoms, 100 k-points): from 15 s (bands at 15 k-points) to 29 s (bands at 49 k-points) on 4 vCPUs (AMD EPYC), summing to 75 s.", "r²SCAN single point with band energies (11 atoms, 100 k-points, bands at 58 k-points): 8 s on 16 vCPUs (AMD EPYC).", "r²SCAN+SOC single point with band energies, 10 runs (11 atoms, 100 k-points): from 48 s (bands at 4 k-points) to 3.1 min (bands at 71 k-points) on 16 vCPUs, summing to 22 min.", "Gaussian-process model of a hybrid's correction to the bands, 4 runs: 2 to 3 s each on 4 vCPUs (AMD EPYC), summing to 10 s.", "HSE06+SOC single point with band energies, 4 runs (11 atoms, 16 k-points, light settings): from 7.4 min (bands at 9 k-points) to 8.4 min (bands at 12 k-points) on 32 vCPUs (AMD EPYC), summing to 32 min.", "BoltzTraP2, band interpolation and Boltzmann transport (11 atoms, 12 bands, 460 irreducible k-points): 18 s on 4 vCPUs (AMD EPYC).", "BoltzTraP2, band interpolation and search for valleys (11 atoms, 12 bands, 460 irreducible k-points): 18 s on 4 vCPUs (AMD EPYC).", "Together these used 23 vCPU-hours."]}}